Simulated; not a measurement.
{"formula": "Li2SnTeO6", "space_group": "Pnn2", "property": "Seebeck coefficient against doping and temperature", "of": {"carriers": "electrons"}, "method": {"name": "Boltzmann equation at a constant relaxation time, on r²SCAN's bands with spin–orbit coupling", "program": "The DFT code and BoltzTraP2 26.3.1", "known_error": "In our only tests with gaps over 1 eV in r²SCAN, on three oxides and TiCoSb, whose gaps reach 2.2 eV, it fell short of all 14 measured coefficients, typically by a third. Our checks add no k-points between the lines that a note describes, so a value can occasionally be off by several times what they show, above all where many bands cross near an edge, as in a supercell."}, "notes": ["Each mass is that of one parabolic band with as many electrons and the same conductivity or Seebeck coefficient.", "The values without an axis are for grains of all orientations side by side.", "While one sign of carrier conducts, the coefficient depends on how the relaxation time changes with energy, and not on its length. The second set of values has scattering in proportion to the density of states, which in doped crystals missed measurements by more, nearly always falling short, and sometimes had the wrong sign.", "The highest power factor is sought among the dopings of 10¹⁷ to 10²¹ per cm³ that give the coefficient the carriers' own sign, and leave the Fermi level within 0.5 eV of the gap.", "Doping only moves the Fermi level in the static crystal's bands, which is crude at 10²¹ per cm³. Phonon drag and polarons are left out, and whether the crystal can be so doped or so heated isn't calculated.", "The remaining notes are on the crystal's structure and ground state.", "The gap in r²SCAN is typically 20 to 30% too narrow, by our tests."], "caution": "The crystal's structure or ground state is in some doubt; see the notes after the results.", "structure": {"cell": {"a": 4.915, "b": 5.208, "c": 8.541}, "sites": [["Li", "2a", 0, 0, 0], ["Li", "2b", 0, 0.5, 0.3814], ["Sn", "2a", 0, 0, 0.5929], ["Te", "2b", 0, 0.5, 0.7837], ["O", "4c", 0.208, 0.1886, 0.7765], ["O", "4c", 0.2069, 0.6615, 0.6152], ["O", "4c", 0.266, 0.1601, 0.4362]], "relaxed_in": "r²SCAN", "starting_structure": "a measured one from the Crystallography Open Database"}, "values": {"net_doping_per_cm3": [1e+18, 1e+19, 1e+20, 1e+21], "seebeck_coefficient_microvolt_per_K": {"300 K": [-392, -202, -64, null], "600 K": [-483, -288, -117, null], "900 K": [-537, -341, -159, null]}, "seebeck_coefficient_with_scattering_by_density_of_states_microvolt_per_K": {"300 K": [-346, -160, -38, null], "600 K": [-433, -239, -77, null], "900 K": [-484, -288, -111, null]}, "seebeck_coefficient_by_axis_microvolt_per_K": {"a": {"300 K": [-391, -202, -63, null], "600 K": [-482, -287, -116, null], "900 K": [-536, -340, -158, null]}, "b": {"300 K": [null, null, -64, null], "600 K": [-483, -288, -117, null], "900 K": [-537, -341, -159, null]}, "c": {"300 K": [-392, -203, null, null], "600 K": [-483, -288, -118, null], "900 K": [-538, -342, -160, null]}}, "conductivity_over_relaxation_time_1e18_per_ohm_m_s": {"300 K": [0.061, 0.61, 5.6, null], "600 K": [0.058, 0.58, 5.5, null], "900 K": [0.056, 0.55, 5.3, null]}, "conductivity_over_relaxation_time_by_axis_1e18_per_ohm_m_s": {"a": {"300 K": [0.048, 0.47, 4.4, null], "600 K": [0.045, 0.45, 4.2, null], "900 K": [0.043, 0.43, 4.1, null]}, "b": {"300 K": [null, null, 6.0, null], "600 K": [0.062, 0.62, 5.9, null], "900 K": [0.059, 0.59, 5.6, null]}, "c": {"300 K": [0.07, 0.7, 6.5, null], "600 K": [0.067, 0.67, 6.3, null], "900 K": [0.064, 0.64, 6.1, null]}}, "fermi_level_above_the_conduction_band_bottom_eV": {"300 K": [-0.05, 0.02, 0.16, null], "600 K": [-0.16, -0.04, 0.15, null], "900 K": [-0.29, -0.11, 0.12, null]}, "conductivity_mass_in_electron_masses": {"300 K": [0.46, 0.47, 0.5, null], "600 K": [0.48, 0.49, 0.51, null], "900 K": [0.51, 0.51, 0.53, null]}, "seebeck_mass_in_electron_masses": {"300 K": [0.45, 0.45, 0.47, null], "600 K": [0.46, 0.46, 0.47, null], "900 K": [0.47, 0.47, 0.48, null]}, "highest_power_factor_over_relaxation_time_1e10_W_per_m_K2_s": {"300 K": 2.8, "600 K": 7.6, "900 K": 14}, "doping_at_that_power_factor_per_cm3": {"300 K": 3e+19, "600 K": 7e+19, "900 K": 1e+20}, "seebeck_coefficient_at_that_power_factor_microvolt_per_K": {"300 K": -131, "600 K": -136, "900 K": -139}, "gap_of_these_bands_eV": 3.09}, "ground_state": {"method": "r²SCAN", "program": "dft", "energy_above_hull_meV_per_atom": 0, "magnetic_order": "none"}, "notes_on_the_results": {"notes": ["The bands have a gap of 3.09 eV, against a gap of 3.09 eV without spin–orbit coupling.", "Within 0.3 eV of their bottom, the conduction bands have minima at Γ (one valley).", "The sums count the calculated bands' states within 1.2 eV of the band edges, with BoltzTraP2's limit on the Fermi function's argument (fd._FD_XMAX) set to 60. For the second set, our script finds the mean squared velocity at each energy in bins of 0.005 meV, on up to eight randomly shifted k-meshes.", "BoltzTraP2 interpolated the bands from 372 k-points that symmetry leaves distinct, and misses further points near the edges by about 1 meV. The crystal's lattice planes lie up to 8.5 Å apart, so each k-point near a band edge was put on a line of 12 across the zone, at right angles to those planes. As a check, the sums were repeated with lines of half as many, and with a Fourier series that is smoother from one line to the next, each time with other random shifts. That changes the given tables of Seebeck coefficients and conductivities by 5% or less, with a coefficient's size taken as at least 86 μV/K and at most 500. Any that it changes by over 5%, or doesn't give, is null, as is an axis's coefficient wherever its conductivity is. So is any mass or power factor that rests on one, or itself changes by over 10%, or whose best doping isn't settled.", "A Seebeck coefficient is also null where the Fermi level would lie over 0.5 eV beyond the gap, which wasn't calculated.", "The remaining notes are on the crystal's structure and ground state.", "The crystal's relaxation moved far from the starting structure."]}, "run_times": {"this_property": ["r²SCAN+SOC single point with band energies, 3 runs (20 atoms, 48 k-points): from 24 s (bands at 25 k-points) to 39 s (bands at 68 k-points) on 16 vCPUs (AMD EPYC), summing to 91 s.", "r²SCAN+SOC single point with band energies, 2 runs (20 atoms, 48 k-points): 2.7 min (bands at 134 k-points) and 3.1 min (bands at 133 k-points) on 16 vCPUs (Intel Xeon).", "BoltzTraP2, band interpolation and Boltzmann transport, 3 runs (20 atoms, 26 bands): from 40 s to 48 s (both of those: 372 irreducible k-points) on 4 vCPUs (AMD EPYC), summing to 2.2 min.", "BoltzTraP2, band interpolation and search for valleys (20 atoms, 26 bands, 111 irreducible k-points): 2 s on 4 vCPUs (Intel Xeon).", "Together these used 2.1 vCPU-hours."]}}